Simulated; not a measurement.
{"formula": "MgCuSi", "space_group": "Imm2", "property": "plasma frequency and Fermi velocity", "method": {"name": "r²SCAN", "program": "The DFT code and BoltzTraP2 26.3.1", "known_error": "In our tests on 28 metals, its plasma frequencies missed the measured ones by 13% in the median and were mostly too high, most of all in the magnets Fe and FeSn, at 1.7 and 2.6 times the measured."}, "notes": ["BoltzTraP2 interpolated the bands from 356 irreducible k-points. The sums over the Fermi surface are at 300 K, without spin–orbit coupling. The plasma frequency is Drude's, unscreened. All electrons are taken to have one mean free path λ, which isn't calculated. Correlations that make electrons heavier are left out."], "caution": "The crystal's structure or ground state is in some doubt; see the notes after the results.", "structure": {"cell": {"a": 4.075, "b": 6.238, "c": 7.116}, "sites": [["Mg", "2a", 0, 0, 0], ["Mg", "2b", 0, 0.5, 0.0823], ["Cu", "4d", 0, 0.2203, 0.3807], ["Si", "4d", 0, 0.3011, 0.7095]], "relaxed_in": "r²SCAN", "starting_structure": "a calculated one from the Alexandria database"}, "values": {"plasma_frequency_eV": 5.64, "rms_fermi_velocity_1e5_m_per_s": 9.42, "resistivity_times_mean_free_path_1e-16_ohm_m2": 15.3, "lowest_plasma_frequency_eV": 5.2, "highest_plasma_frequency_eV": 6.35, "resistivity_times_mean_free_path_along_best_axis_1e-16_ohm_m2": 11.8, "resistivity_times_mean_free_path_along_worst_axis_1e-16_ohm_m2": 18.2}, "ground_state": {"method": "r²SCAN", "program": "dft", "energy_above_hull_meV_per_atom": 61, "magnetic_order": "none"}, "notes_on_the_results": {"notes": ["The plasma frequency is 6.35 eV along b, 5.31 along a and 5.20 along c, with a root mean square of 5.64. On their own k-mesh, these sums have 0.21 states per eV and atom at the Fermi level.", "The resistivity times λ is 11.8 × 10⁻¹⁶ Ω m² along b, 17.7 along a and 18.2 along c, with a harmonic mean of 15.3.", "The remaining notes are on the crystal's structure and ground state.", "Another structure of this formula, one from Alexandria in space group P4/nmm, lies 22 meV per atom below the crystal."]}, "run_times": {"this_property": ["r²SCAN single point with band energies, 2 runs (6 atoms, 576 k-points): 26 s (bands at 136 k-points) and 57 s (bands at 320 k-points) on 4 vCPUs (Intel Xeon).", "r²SCAN single point with band energies (6 atoms, 576 k-points, bands at 356 k-points): 13 s on 16 vCPUs (Intel Xeon).", "BoltzTraP2, band interpolation and Boltzmann transport, 2 runs (6 atoms, 4 bands): 7 s (136 irreducible k-points) and 7 s (356 irreducible k-points) on 4 vCPUs (AMD EPYC).", "Together these used 9.9 vCPU-minutes."]}}